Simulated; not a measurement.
{"formula": "Ba3Zn3Ga", "space_group": "C2/m", "property": "Bader charges", "method": {"name": "r²SCAN, with Bader's analysis of the density", "program": "our DFT code", "known_error": "In our tests on over 100 crystals, our DFT code's and VASP's mean charges of an element differed by 0.01 e in the median, and by about 0.3 e at most, in perchlorates, where our DFT code's match a calculation with all the electrons."}, "notes": ["Sites are numbered by element in the order of the structure's list, and are given only where an element's atoms differ by 0.05 e or more.", "A Bader charge is not an oxidation state: in a salt it's usually smaller, and in an alloy it also counts how the atoms share the space.", "Our own script averages the atoms' charges, and gives any maximum of the density on a bond between two like atoms of a non-metal or metalloid to those atoms.", "Electrons between the atoms, as in an electride, count as an atom's unless the density has a maximum there."], "structure": {"cell": {"a": 12.541, "b": 4.513, "c": 16.541, "beta": 108.28}, "sites": [["Ba", "4i", 0.0223, 0, 0.3931], ["Ba", "4i", 0.1009, 0, 0.9225], ["Ba", "4i", 0.2603, 0, 0.2404], ["Zn", "4i", 0.3104, 0, 0.4653], ["Zn", "4i", 0.402, 0, 0.9159], ["Zn", "4i", 0.4409, 0, 0.7636], ["Ga", "4i", 0.2677, 0, 0.6104]], "relaxed_in": "r²SCAN", "starting_structure": "a calculated one from the Alexandria database"}, "values": {"mean_charges_e": {"Ba": 1.06, "Zn": -0.8, "Ga": -0.79}, "charges_of_unlike_sites_e": {"Ba1": 1.12, "Ba2": 1.01, "Ba3": 1.05, "Zn1": -0.49, "Zn2": -1.0, "Zn3": -0.89}, "mean_basin_volumes_Å3": {"Ba": 33.2, "Zn": 31.8, "Ga": 27.3}}, "ground_state": {"method": "r²SCAN", "program": "our DFT code", "energy_above_hull_meV_per_atom": 44, "magnetic_order": "none"}, "run_times": {"this_property": ["Our DFT code, r²SCAN single point with Bader charges (14 atoms, 225 k-points): 32 s on 16 vCPUs (AMD EPYC)."]}}